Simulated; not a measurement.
{"formula": "Mg2RhIr5B2", "space_group": "P4/mbm", "property": "magnetic ground state among collinear orders", "method": {"name": "r²SCAN", "program": "dft", "known_error": "On metals with no moment on V to Ni or in an f shell in our tests, it told rightly whether a magnet has a net moment or is an antiferromagnet in 4 of 7, gave moments to 7 of 18 that have no magnetic order, and made weak magnets' moments several times too large. Its competing phases and elements may have used any of our builds. Put on one zero, their energies agreed within 0.13 meV per atom in nine of ten, but about one magnetic run in fifty ended in another state."}, "notes": ["The moments are spins alone, and a site's is that within a sphere whose radius is about 0.4 of its atom's shortest bond.", "A label such as Ir2 counts that element's sites, in the structure's order.", "The values with spin–orbit coupling rest on a further run, with no atom moved and the spins started along c. All the others leave it out.", "The magnetic orders were compared without spin–orbit coupling, which is strong on Rh, and can change which is lowest.", "r²SCAN can give a metal moments that are too large, or that the real one lacks, and can choose the wrong order."], "caution": "Some of these results are doubtful; see the notes after them.", "structure": {"cell": {"a": 9.536, "c": 2.904}, "sites": [["Mg", "4g", 0.1776, 0.6776, 0], ["Rh", "2a", 0, 0, 0], ["Ir", "2c", 0, 0.5, 0.5], ["Ir", "8j", 0.072, 0.2212, 0.5], ["B", "4g", 0.3766, 0.8766, 0]], "relaxed_in": "r²SCAN", "starting_structure": "a calculated one from the Alexandria database"}, "values": {"magnetic_order": "antiferromagnetic", "kind_of_order_is_decided_in_this_method": false, "net_moment_μB_per_formula_unit": 0.0, "site_moments_μB": {"Rh": [0.57, -0.57], "Ir2": [0.05, -0.05]}, "with_spin_orbit": {"sizes_of_spin_moments_μB": {"Rh": 0.54}}, "without_it_on_the_same_k_points": {"sizes_of_spin_moments_μB": {"Rh": 0.69}}, "list_of_orders": [{"order": "the ground state's order (spins opposed in none of the Rh–Rh pairs at 2.90 Å and all at 6.75 Å)", "energy_meV_per_magnetic_atom": -0.7}, {"order": "parallel spins", "energy_meV_per_magnetic_atom": 0}, {"order": "spins opposed in none of the Rh–Rh pairs at 2.90 Å and half at 6.75 Å", "energy_meV_per_magnetic_atom": 0.1}, {"order": "spins opposed in half of the Rh–Rh pairs at 2.90 Å and all at 6.75 Å (0.4 μB on Rh)", "energy_meV_per_magnetic_atom": 12.9}]}, "ground_state": {"method": "r²SCAN", "program": "dft", "energy_above_hull_meV_per_atom": 51}, "notes_on_the_results": {"notes": ["By their coarse meshes of k-points, the list's energies can be several meV off.", "The magnetic order is undecided, since the lowest states are too close to rank with confidence. One of them has a net moment of 0.9 μB per formula unit, and the values are for another. Spins are parallel out to 5.81 Å, and opposed in all of the Rh–Rh pairs at 6.74 Å and in all at 7.34 Å. The spins form alternating (100) layers, 4.8 Å apart.", "This is the lowest state found from eight collinear starts. The list's distances and energies, per Rh, are from rougher runs with fewer k-points, on the structure relaxed from parallel spins. With the two compared states relaxed and with the full k-points, this state lies 1.6 meV per Rh below parallel spins. The list leaves out the state without moments, which lies at +23."]}}